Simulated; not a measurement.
{"formula": "Pr2Fe2O3S2", "space_group": "I4/mmm", "property": "phonon spectrum", "method": {"name": "harmonic phonons by finite displacements in r²SCAN", "program": "Our DFT code for the forces and phonopy 4.13 for the interpolation, with our own scripts for the force constants and sums", "known_error": "In our tests of r²SCAN, 11 of 136 crystals with a measured structure had an imaginary mode, and in 7 crystals whose lowest mode was at 20i to 73i cm⁻¹, VASP's lay within 9 cm⁻¹ of it."}, "notes": ["In its magnetic state the force constants repeat in a cell 2 times the primitive one, in which modes are counted.", "The LO–TO splitting is from Born charges and ε∞ found by perturbation theory in our DFT code with PBEsol+U, on the crystal as relaxed in PBEsol+U, with a U of 3.5 eV on Fe, so the longitudinal modes and the highest frequency are less sure than the rest.", "The modes are counted in a larger cell than the crystal's primitive one, and each wave holds several of the crystal's own. So Γ, the zone's boundary and a wave that doubles the cell are here the larger cell's, and no frequency counts as the crystal's value at one of those.", "A negative frequency is an imaginary one.", "Wavevectors q are in the reciprocal axes of the conventional cell.", "Our tests of these vibrations against measurement had no crystal with a partly filled 4f shell in the core.", "The remaining notes are on the crystal's structure and ground state.", "Pr is calculated as trivalent, with its 4f electrons held in the core, so their moment and levels are left out. Its PAW file is pslibrary's, regenerated with an added f projector that was set by agreement with VASP.", "Pr's filled 4f level can really lie above the anions' bands, and narrow the gap greatly.", "r²SCAN can choose the wrong magnetic order, or give one to a crystal that really has none.", "r²SCAN puts the magnetic metals Cr, Fe and Co too low in energy beside many of their compounds, so this crystal's energy above the hull may be too high."], "caution": "Some of these results are doubtful; see the notes after them.", "structure": {"cell": {"a": 4.009, "c": 17.925}, "sites": [["Pr", "4e", 0, 0, 0.1815], ["Fe", "4c", 0, 0.5, 0], ["O", "2a", 0, 0, 0], ["O", "4d", 0, 0.5, 0.25], ["S", "4e", 0, 0, 0.4069]], "relaxed_in": "r²SCAN", "starting_structure": "a calculated one from the Materials Project"}, "values": {"has_imaginary_modes": true, "most_imaginary_frequency_cm-1": -16, "most_imaginary_at": "q = (2/5, 0, 0), in the larger cell", "highest_frequency_cm-1": 566, "dispersion_in_the_larger_cell_cm-1": {"(ζ, 0, 0)": {"ζ = 0": [0, 0, 0, 65, 66, 70, 81, 93, 110, 110, 116, 116, 116, 121, 121, 127, 134, 154, 164, 175, 175, 180, 180, 189, 193, 199, 199, 202, 204, 208, 210, 213, 225, 229, 247, 268, 285, 326, 326, 328, 337, 337, 356, 357, 415, 453, 461, 485, 490, 492, 492, 542, 565, 566], "ζ = 5/12*": [-20, 29, 86, 90, 92, 93, 98, 103, 104, 106, 107, 108, 108, 114, 130, 131, 150, 158, 165, 169, 171, 174, 183, 184, 186, 188, 190, 199, 214, 215, 215, 218, 246, 256, 257, 261, 264, 266, 367, 376, 377, 393, 413, 418, 418, 448, 449, 478, 493, 499, 507, 511, 511, 515], "ζ = 1/2*": [6, 6, 89, 89, 91, 92, 102, 102, 102, 102, 105, 105, 112, 115, 129, 129, 148, 164, 166, 169, 169, 172, 184, 184, 187, 189, 196, 200, 211, 211, 216, 218, 245, 258, 258, 262, 265, 265, 378, 378, 379, 379, 431, 431, 432, 432, 448, 481, 499, 500, 500, 501, 502, 514], "ζ = 1": [39, 39, 52, 52, 67, 74, 81, 93, 110, 110, 116, 116, 116, 122, 122, 127, 135, 135, 164, 175, 175, 180, 180, 181, 186, 199, 199, 200, 203, 204, 208, 213, 225, 250, 268, 274, 285, 326, 326, 328, 337, 337, 356, 356, 357, 453, 453, 484, 484, 492, 492, 558, 565, 566]}, "(ζ, ζ, 0)": {"ζ = 0": [0, 0, 0, 65, 66, 70, 81, 93, 110, 110, 116, 116, 116, 121, 121, 127, 134, 154, 164, 175, 175, 180, 180, 189, 193, 199, 199, 202, 204, 208, 210, 213, 225, 229, 247, 268, 285, 326, 326, 328, 337, 337, 356, 357, 415, 453, 461, 485, 490, 492, 492, 542, 565, 566], "ζ = 1/4*": [32, 69, 73, 73, 81, 83, 84, 93, 94, 102, 105, 110, 112, 128, 136, 142, 152, 155, 164, 167, 168, 175, 187, 188, 189, 190, 194, 204, 208, 209, 218, 225, 242, 243, 248, 254, 255, 269, 336, 336, 354, 354, 404, 410, 425, 425, 455, 471, 479, 510, 518, 532, 538, 540], "ζ = 1/2": [39, 39, 52, 52, 67, 74, 81, 93, 110, 110, 116, 116, 116, 122, 122, 127, 135, 135, 164, 175, 175, 180, 180, 181, 186, 199, 199, 200, 203, 204, 208, 213, 225, 250, 268, 274, 285, 326, 326, 328, 337, 337, 356, 356, 357, 453, 453, 484, 484, 492, 492, 558, 565, 566]}, "(0, 0, ζ)": {"ζ = 0": [0, 0, 0, 65, 65, 81, 93, 95, 110, 110, 116, 116, 116, 121, 121, 127, 134, 134, 164, 175, 175, 179, 180, 180, 193, 198, 199, 200, 202, 204, 208, 213, 225, 246, 268, 277, 285, 326, 326, 328, 337, 337, 356, 356, 357, 453, 453, 484, 485, 492, 492, 550, 565, 566], "ζ = 1/2*": [24, 24, 39, 60, 60, 81, 89, 93, 110, 110, 116, 116, 117, 122, 122, 126, 135, 135, 164, 175, 175, 180, 180, 181, 190, 198, 198, 201, 201, 202, 211, 211, 225, 248, 268, 276, 285, 326, 326, 328, 337, 337, 356, 356, 357, 453, 453, 484, 485, 492, 492, 554, 566, 566], "ζ = 1": [39, 39, 52, 52, 67, 74, 81, 93, 110, 110, 116, 116, 116, 122, 122, 127, 135, 135, 164, 175, 175, 180, 180, 181, 186, 199, 199, 200, 203, 204, 208, 213, 225, 250, 268, 274, 285, 326, 326, 328, 337, 337, 356, 356, 357, 453, 453, 484, 484, 492, 492, 558, 565, 566]}}, "density_of_states": {"bin_width_cm-1": 40, "percent_of_modes": [1, 6, 16, 11, 16, 10, 8, 1, 6, 5, 3, 6, 6, 4, 0], "percent_imaginary": 0.1}, "mean_frequency_cm-1": null, "zero_point_energy_meV_per_atom": null, "vibrational_entropy_J_per_K_mol_atoms": null, "isochoric_heat_capacity_J_per_K_mol_atoms": null}, "ground_state": {"method": "r²SCAN", "program": "our DFT code", "energy_above_hull_meV_per_atom": 55, "magnetic_order_without_4f_moments": "antiferromagnetic"}, "notes_on_the_results": {"notes": ["The force constants are from frozen waves at 8 distinct wavevectors, on a superlattice that is at least 11 Å across. One more wave was calculated, where the interpolation was imaginary.", "There are imaginary modes at 1 of the 9 wavevectors that were calculated. The lowest calculated mode is 16i cm⁻¹ at q = (2/5, 0, 0). It has 38% of its kinetic energy on O, 29% on Pr and 24% on S. O moves furthest. So the crystal would probably distort at 0 K, unless zero-point motion prevents it. Heat can make such a structure stable, which harmonic phonons can't show.", "At Γ the optical modes are at 65 (×2), 70, 81, 93, 110 (×2), 116, 116, 116, 121 (×2), 127, 134, 134, 164, 175, 175, 179, 180, 180, 193, 198, 199, 200, 202, 204, 208, 210, 213, 225, 247, 268, 285, 326 (×2), 328, 337, 337, 356 (×2), 357, 453 (×2), 484, 485, 490, 492 (×2), 565 and 566 cm⁻¹. That is without the field of a longitudinal wave, which raises no mode above the highest.", "On the zone's boundary, where a wave doubles the cell, the lowest mode at each point is 9 cm⁻¹ at q = (1/2, 0, 1/2), 29 cm⁻¹ at q = (1/4, 1/4, 0), 39 cm⁻¹ at q = (0, 0, 1), 46 cm⁻¹ at q = (1/4, 1/4, 1/2) and 65 cm⁻¹ at q = (1/4, 1/4, 1).", "The sums over the modes don't count as values, since they need every mode to be real. With every imaginary mode taken as a real one of the same size, the sums over the zone give a mean frequency of 243 cm⁻¹, a zero-point energy of 45.2 meV per atom, and at 298 K an entropy of 27.7 and a heat capacity of 21.7 J/(K·mol of atoms).", "The forces are those of its calculated antiferromagnetic order at 0 K.", "The dispersion's lines are in the reciprocal axes of the conventional cell, and run from Γ up to the wave that doubles the cell in which modes are counted, so each point also has the modes that are folded onto it. A point with * is interpolated, which is least sure for the lowest branches, and can make a real mode imaginary. At ζ = 0 the longitudinal modes have their shift for that direction. A mode with * that lies below the lowest calculated one may be the interpolation's own error. The moments make some equivalent directions unlike. Each line is only one of those, and its indices don't say which. Here the interpolation may well make the lowest modes too soft.", "The remaining notes are on the crystal's structure and ground state.", "Without a U, the gap in r²SCAN of a compound with moments on an open d shell can be several times too narrow."]}, "run_times": {"this_property": ["Our DFT code, r²SCAN single point, 148 runs (spin-polarised): from 72 s (36 atoms, 96 k-points) to 9.4 min (72 atoms, 48 k-points) on 16 vCPUs, summing to 13 h.", "Our DFT code, r²SCAN single point, 27 runs (180 atoms, 24 k-points, spin-polarised): 13 to 22 min each on 32 vCPUs, summing to 7.6 h.", "Our DFT code, PBEsol+U single point, 2 runs (36 atoms, 18 k-points, spin-polarised): 49 to 51 s each on 4 vCPUs.", "Our DFT code, PBEsol+U single point (36 atoms, 75 k-points, spin-polarised): 36 s on 16 vCPUs (AMD EPYC).", "Our DFT code, PBEsol+U search for the lowest filling of the orbitals (36 atoms, 9 k-points, spin-polarised, light settings): 1.9 min on 4 vCPUs (AMD EPYC).", "Our DFT code, PBEsol+U relaxation (36 atoms, 18 k-points, spin-polarised, 8 steps): 2.8 min on 16 vCPUs (AMD EPYC).", "Our DFT code, PBEsol+U single point with band energies, 3 runs (36 atoms, 75 k-points, spin-polarised): from 38 s (bands at 18 k-points) to 78 s (bands at 60 k-points) on 16 vCPUs, summing to 2.6 min.", "Our DFT code, PBEsol+U DFPT permittivity and Born charges with their ground state (36 atoms, 32 k-points, 128-point k-mesh for the field's response in a reduced basis, spin-polarised): 13 min on 32 vCPUs (AMD EPYC).", "phonopy, phonon spectrum and thermal properties from given force constants (18 atoms): 5 s on 4 vCPUs (AMD EPYC).", "phonopy, phonon density of states from given force constants (18 atoms): 3 s on 4 vCPUs (AMD EPYC).", "phonopy, phonon dispersion from given force constants (18 atoms): 2 s on 4 vCPUs (AMD EPYC).", "Together these used 460 vCPU-hours."]}}